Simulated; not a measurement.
{"material": "amorphous C₅₆Si₄₄ at 2.299 g/cm³", "family": "covalent amorphous films", "design": {"base": "Si", "second": "C", "second_percent": 56, "third": null, "third_percent": 0, "fourth": null, "fourth_percent": 0, "packing": 87}, "nominal_atomic_percent": {"C": 56.0, "Si": 44.0}, "method": "One cell of this glass, which learned potentials quenched from the melt and DFT then relaxed. One cell's values scatter about the glass's. Springs hindered gas molecules from forming while it was hot, and where there is Si they also hinder any O from bonding to C or H. The density is an input. So fast a quench leaves far more dangling bonds than a real film has, and the composition may really crystallise or unmix. VASP then calculated the cells in r²SCAN+rVV10 at one k-point, without spin. A cell counts as relaxed if no force is over 0.15 eV/Å. A learned potential proposes how the ions follow a strain or a field, and directions in which it slides are pinned. That can leave one cell's modulus a fifth too high. The moduli are Voigt's averages, an upper bound. Neighbours are counted within 0.4 Å of the sum of their covalent radii but not across four-membered rings, and their means are over the atoms other than hydrogen. The mean bond length averages each kind of bond's median, and leaves out bonds to hydrogen. The formation energy is from the elements' crystals and molecules, whose runs had their own cutoff and k-meshes, with no correction. The electrons' responses are plain r²SCAN's. The spectrum is of independent electrons on a finer mesh, with the empty bands raised by HSE06's shift. The index is at 633 nm, from ε∞ in a finite field, with that spectrum's dispersion. A defect's absorption can pull a cell's index below √ε∞.", "check_against_measurements": {"summary": "Against measurements on deposited films, at their measured densities, this method's mean error, and its root-mean-square error in a change, were: Young's modulus 15% high and 31% (9 cases, and 4 with no value); index 31% high and 76% (10 cases, and 7 with no value); dielectric constant κ 4% low and 23% (13 cases, and 1 with no value). Over amorphous materials of all sorts, they were 1% high and 2% for 50 bond lengths, and 1% high and 13% for 53 coordination numbers. The index did no better than predicting no change. No formation energy or thermal conductivity was compared.", "properties": {"Young's modulus": {"bar": "missed, with an error in a change of 31%, against a bar of 22% and 143% for predicting no change", "least_change_taken_as_resolved": "37%"}, "dielectric constant κ": {"bar": "missed, with an error in a change of 23%, against a bar of 15% and 40% for predicting no change", "least_change_taken_as_resolved": "27%"}, "mean bond length": {"bar": "missed, with an error in a change of 2.7% among films, against a bar of 2% and 22% for predicting no change", "least_change_taken_as_resolved": "4%"}, "mean coordination number": {"bar": "missed, with an error in a change of 13% (15% among films), against a bar of 10% and 69% for predicting no change", "least_change_taken_as_resolved": "17%"}}, "failed": {"refractive index": "an error in a change of 76%, against a bar of 3.5% and 18% for predicting no change"}}, "atoms_in_the_cell": {"C": 56, "Si": 44}, "density_g_per_cm3": 2.299, "youngs_modulus_gpa": 200.008, "mean_coordination": 3.66, "mean_bond_length_angstrom": 1.88, "formation_energy_ev_per_atom": 0.421, "pressure_gpa": -9.367, "bulk_modulus_gpa": 100.461, "shear_modulus_gpa": 85.606, "hse06_gap_between_levels_at_gamma_ev": 0.84, "failures": ["It gave no response to a field. Its Born charges missed their sum rule by over 0.1 e an atom, as a stalled run's can, and it is left out."], "structure_from_the_learned_potential": {"cubic_cell_side_angstrom": 11.129, "positions_angstrom": {"C": [[7.259, 6.863, 5.68], [3.702, 5.998, 7.29], [6.267, 6.487, 8.763], [11.072, 10.262, 9.435], [5.654, 5.333, 2.825], [8.724, 5.575, 3.427], [1.768, 6.886, 5.921], [3.577, 8.082, 9.869], [2.55, 3.224, 3.605], [5.867, 1.212, 7.406], [0.819, 1.912, 1.786], [4.865, 5.154, 6.485], [10.108, 5.242, 9.424], [10.228, 9.935, 6.17], [1.722, 2.875, 10.39], [1.536, 1.302, 6.212], [4.346, 1.725, 7.296], [0.549, 6.313, 3.634], [1.494, 6.514, 0.409], [8.583, 0.258, 8.131], [1.526, 4.492, 7.382], [6.739, 1.213, 10.547], [10.214, 8.584, 5.62], [6.079, 9.754, 8.718], [1.766, 9.467, 4.667], [3.564, 0.537, 3.851], [2.407, 5.274, 1.302], [1.849, 2.225, 9.179], [0.83, 10.607, 10.235], [6.112, 3.089, 4.888], [10.443, 4.381, 1.2], [3.853, 0.294, 10.333], [7.741, 2.805, 2.167], [4.166, 4.785, 10.055], [2.004, 1.304, 1.487], [4.482, 7.981, 4.454], [8.345, 1.571, 5.376], [3.151, 10.196, 7.972], [0.508, 1.408, 5.003], [3.088, 4.297, 4.21], [2.63, 9.576, 1.434], [3.868, 10.275, 6.605], [7.424, 4.215, 11.037], [2.836, 4.721, 7.514], [10.38, 3.56, 4.08], [4.561, 2.835, 1.168], [4.961, 3.806, 9.386], [6.932, 9.909, 5.622], [7.573, 4.161, 7.63], [10.044, 5.786, 6.403], [8.73, 8.308, 8.052], [9.6, 2.389, 10.467], [0.825, 7.339, 8.54], [2.936, 7.339, 6.783], [10.273, 2.799, 7.382], [3.722, 7.085, 3.737]], "Si": [[10.046, 2.336, 5.488], [7.904, 2.317, 0.206], [0.408, 6.311, 9.891], [6.872, 0.368, 8.935], [0.675, 10.81, 5.559], [2.319, 10.992, 0.284], [2.887, 7.923, 0.556], [2.733, 10.169, 3.176], [6.388, 8.328, 4.856], [3.154, 0.909, 8.691], [3.349, 8.819, 5.652], [4.947, 4.463, 4.612], [2.242, 5.989, 4.401], [6.697, 4.593, 9.337], [4.356, 9.775, 9.424], [6.556, 5.721, 6.969], [3.371, 0.82, 5.772], [8.411, 10.926, 6.081], [5.039, 1.683, 10.845], [3.467, 1.892, 2.604], [5.726, 10.483, 6.834], [4.052, 6.297, 2.067], [6.962, 2.521, 6.466], [6.27, 3.956, 1.565], [3.154, 3.936, 0.23], [0.623, 7.962, 4.763], [4.298, 3.59, 7.611], [9.323, 4.457, 10.815], [9.713, 9.845, 8.142], [0.632, 5.677, 1.841], [0.76, 2.595, 3.553], [9.54, 1.736, 8.717], [7.08, 8.176, 8.653], [7.334, 2.277, 3.923], [2.352, 8.32, 8.378], [9.221, 4.03, 2.627], [9.016, 7.403, 6.45], [7.169, 6.293, 3.751], [0.053, 2.809, 0.323], [0.606, 6.145, 7.134], [9.486, 4.562, 7.739], [4.404, 6.464, 9.161], [1.007, 2.664, 7.553], [10.195, 5.391, 4.522]]}}, "structure_relaxed_by_dft": {"cubic_cell_side_angstrom": 11.129, "positions_angstrom": {"C": [[7.252, 6.868, 5.608], [3.674, 6.005, 7.272], [6.245, 6.465, 8.756], [11.086, 10.179, 9.413], [5.679, 5.3, 2.89], [8.787, 5.595, 3.393], [1.725, 6.903, 5.938], [3.576, 8.084, 9.851], [2.534, 3.241, 3.592], [5.897, 1.223, 7.432], [0.783, 1.881, 1.79], [4.854, 5.168, 6.477], [10.094, 5.261, 9.422], [10.239, 9.947, 6.088], [1.723, 2.877, 10.424], [1.534, 1.306, 6.223], [4.374, 1.739, 7.311], [0.565, 6.331, 3.626], [1.518, 6.494, 0.407], [8.596, 0.251, 8.151], [1.494, 4.474, 7.388], [6.735, 1.205, 10.562], [10.229, 8.617, 5.619], [6.063, 9.753, 8.701], [1.801, 9.47, 4.643], [3.601, 0.541, 3.857], [2.389, 5.283, 1.294], [1.814, 2.227, 9.203], [0.856, 10.572, 10.187], [6.151, 3.098, 4.903], [10.448, 4.372, 1.194], [3.863, 0.351, 10.301], [7.754, 2.798, 2.181], [4.154, 4.717, 10.023], [2.007, 1.312, 1.461], [4.564, 7.977, 4.44], [8.355, 1.547, 5.392], [3.12, 10.209, 7.971], [0.513, 1.425, 4.992], [3.102, 4.305, 4.216], [2.635, 9.605, 1.414], [3.874, 10.298, 6.596], [7.407, 4.212, 11.047], [2.812, 4.73, 7.472], [10.362, 3.562, 4.091], [4.582, 2.867, 1.182], [4.958, 3.697, 9.473], [6.93, 9.961, 5.637], [7.563, 4.166, 7.605], [10.027, 5.795, 6.382], [8.674, 8.295, 8.015], [9.591, 2.408, 10.458], [0.812, 7.351, 8.545], [2.934, 7.367, 6.776], [10.233, 2.818, 7.366], [3.761, 7.079, 3.761]], "Si": [[10.045, 2.337, 5.498], [7.904, 2.296, 0.21], [0.401, 6.319, 9.897], [6.866, 0.384, 8.966], [0.718, 10.824, 5.531], [2.343, 11.029, 0.252], [2.868, 7.946, 0.54], [2.739, 10.22, 3.152], [6.355, 8.389, 4.997], [3.148, 0.927, 8.658], [3.368, 8.819, 5.642], [4.937, 4.435, 4.609], [2.246, 5.983, 4.433], [6.71, 4.588, 9.324], [4.343, 9.805, 9.418], [6.55, 5.71, 6.963], [3.382, 0.837, 5.75], [8.411, 10.944, 6.175], [5.043, 1.802, 10.768], [3.47, 1.9, 2.594], [5.714, 10.515, 6.868], [4.048, 6.304, 2.066], [6.977, 2.516, 6.476], [6.272, 3.943, 1.583], [3.125, 3.891, 0.281], [0.682, 7.955, 4.741], [4.284, 3.608, 7.565], [9.328, 4.422, 10.797], [9.655, 9.811, 8.242], [0.638, 5.663, 1.833], [0.762, 2.612, 3.539], [9.527, 1.771, 8.714], [7.036, 8.172, 8.666], [7.357, 2.251, 3.931], [2.333, 8.342, 8.361], [9.242, 4.009, 2.607], [9.003, 7.382, 6.433], [7.194, 6.045, 3.823], [0.039, 2.785, 0.344], [0.589, 6.129, 7.148], [9.476, 4.578, 7.734], [4.378, 6.464, 9.124], [0.96, 2.655, 7.581], [10.233, 5.389, 4.52]]}}, "run_times": ["melt and quenches on learned NEPs in LAMMPS, and an anneal on PET-MAD-S 1.6, 6 runs (100 atoms): 4,031 to 7,382 s each on 4 vCPUs (AMD EPYC).", "r²SCAN+rVV10 relaxation in VASP, 6 runs (100 atoms): 461 to 872 s each on 16 vCPUs (AMD EPYC).", "r²SCAN response to a field in VASP, with no result: 80 s on 16 vCPUs (AMD EPYC).", "r²SCAN+rVV10 elastic constants in VASP, 6 runs (100 atoms): 714 to 1,372 s each on 16 vCPUs (AMD EPYC).", "HSE06 levels in VASP, 4 runs (100 atoms): 117 to 142 s each on 16 vCPUs (AMD EPYC).", "r²SCAN optical spectrum in VASP, 4 runs (100 atoms): 443 to 755 s each on 16 vCPUs (AMD EPYC).", "r²SCAN response to a field in VASP, 3 runs (100 atoms): 1,211 to 1,572 s each on 16 vCPUs (AMD EPYC).", "r²SCAN response to a field in VASP (again, by damped steps, as the Born charges had missed their sum rule), 2 runs (100 atoms): 5,694 to 6,620 s each on 16 vCPUs (AMD EPYC).", "r²SCAN+rVV10 force constants in VASP, 2 runs (100 atoms): 508 to 800 s each on 16 vCPUs (AMD EPYC).", "r²SCAN response to a field in VASP (again, by damped steps, as the Born charges had missed their sum rule), with no result: 11,357 s on 16 vCPUs (AMD EPYC)."]}